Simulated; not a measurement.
{"formula": "KCuZrCl6", "space_group": "P-31c", "property": "Bader charges", "method": {"name": "r²SCAN+rVV10, with Bader's analysis of the density", "program": "our DFT code", "known_error": "In our tests on over 100 crystals, our DFT code's and VASP's mean charges of an element differed by 0.01 e in the median, and by about 0.3 e at most, in perchlorates, where our DFT code's match a calculation with all the electrons."}, "notes": ["A Bader charge is not an oxidation state: in a salt it's usually smaller, and in an alloy it also counts how the atoms share the space.", "Our own script averages the atoms' charges, and gives any maximum of the density on a bond between two like atoms of a non-metal or metalloid to those atoms.", "The remaining notes are on the crystal's structure and ground state.", "r²SCAN binds monovalent Cu in halides too weakly against divalent Cu and the metal, by 0.3 to 0.5 eV for each Cu atom in our tests against measurement. So it makes the real CuCl, CuBr and CuI unstable, and halides with less Cu too stable.", "r²SCAN+rVV10 puts Cu's and Ag's filled d levels too high, so such a compound's gap is typically 1 to 2 eV too narrow, and can close."], "values": {"mean_charges_e": {"K": 0.87, "Cu": 0.73, "Zr": 2.45, "Cl": -0.68}, "mean_basin_volumes_Å3": {"K": 21.6, "Cu": 12.1, "Zr": 11.8, "Cl": 32.0}}, "structure": {"cell": {"a": 6.447, "c": 13.546}, "sites": [["K", "2b", 0, 0, 0], ["Cu", "2c", "1/3", "2/3", 0.25], ["Zr", "2d", "2/3", "1/3", 0.25], ["Cl", "12i", 0.0045, 0.3692, 0.6444]], "relaxed_in": "r²SCAN+rVV10", "starting_structure": "a calculated one from the Alexandria database"}, "ground_state": {"method": "r²SCAN+rVV10", "program": "our DFT code", "energy_above_hull_meV_per_atom": 55, "magnetic_order": "none"}, "notes_on_the_results": {"notes": ["The basins leave out 3% of the cell, where the density is under 0.001 electrons per bohr³."]}, "run_times": {"this_property": ["Our DFT code, r²SCAN+rVV10 single point with Bader charges (18 atoms, 108 k-points): 12 s on 16 vCPUs (Intel Xeon)."]}}